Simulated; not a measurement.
{"formula": "Y3Ag4Ge2Si2", "space_group": "Immm", "property": "optical response and colour of a metal", "method": {"name": "r²SCAN", "program": "dft", "known_error": "In our tests on 21 metals, its reflectance near 633 nm missed the measured one by 4 percentage points in the median, but by 19 to 28 in copper, TiN and AuAl₂, and in an earlier test by 38 in VN."}, "notes": ["The spectrum is that of independent particles, without local fields or spin–orbit coupling. The free electrons' damping isn't calculated, but taken as 0.1 eV. The transitions between bands are smeared by 0.1 eV, and their lifetimes, which would smooth peaks and dips, are left out.", "A reflectance is a flat surface's at normal incidence, and the colour is that of its mirror reflection in daylight. They and ε are means over polarisations. The film is free-standing and has that mean ε, and the sunlight is AM1.5G. The sphere is far smaller than the wavelength, and a value for a range is a mean over photon energy.", "r²SCAN puts the filled d bands of Ag too high, so any transitions from them begin too low, in a true metal by some tenths of an eV.", "The lowest plasmon is taken as the first energy at which ε₁ rises through zero with an ε₂ under 2, or under 5 if that zero is sharp. The strongest peak of energy loss can lie far higher. Over 8 eV ε₁ often grazes zero, so the plasmon can be many eV wide, and another zero could have counted. Its energy hasn't been tested against measurement."], "structure": {"cell": {"a": 4.274, "b": 7.036, "c": 14.333}, "sites": [["Y", "2a", 0, 0, 0], ["Y", "4j", 0.5, 0, 0.3738], ["Ag", "8l", 0, 0.3029, 0.3263], ["Ge", "4h", 0, 0.1845, 0.5], ["Si", "4i", 0, 0, 0.2162]], "relaxed_in": "r²SCAN", "starting_structure": "a calculated one from the Open Quantum Materials Database"}, "values": {"unscreened_plasma_energy_of_free_electrons_eV": 2.97, "least_unscreened_plasma_energy_over_polarisations_eV": 2.06, "polarisation_of_plasmon_and_onset": "along a", "lowest_plasmon_eV": 14.46, "interband_onset_eV": null, "reflectance_percent": {"450 nm": 46, "550 nm": 47, "633 nm": 47, "650 nm": 47}, "permittivity_at_633_nm": {"ε1": 9.0, "ε2": 18}, "interband_ε2": {"0.5 eV": 38, "0.75 eV": 19, "1 eV": 14, "1.25 eV": 15, "1.5 eV": 16, "2 eV": 18, "3 eV": 18, "5 eV": 7.4}, "colour_CIELAB": {"L*": 74, "a*": 0, "b*": 0, "C*": 0}, "sunlight_absorbed_by_an_opaque_piece_percent": 52, "daylight_through_a_10_nm_film_percent": 25, "width_of_hyperbolic_range_eV": 0.0, "absorption_of_a_small_sphere_in_water_um2_per_um3": {"400 to 700 nm": 11, "700 to 1350 nm": 5.7}, "mean_interband_ε2_from_800_to_2500_nm": 18}, "ground_state": {"method": "r²SCAN", "program": "dft", "energy_above_hull_meV_per_atom": 23, "magnetic_order": "none"}, "notes_on_the_results": {"notes": ["The free electrons' plasma energy is 2.97 eV (3.8 along a, 2.9 along b and 2.1 along c). The plasmon is given for light polarised along a, where the crystal conducts best. That polarisation's ε₁ first rises through zero at 1.10 eV, but with an ε₂ of 11 that is too damped to count as a plasmon. The lowest zero that is sharp, or has little loss, is the plasmon at 14.46 eV.", "Up to 8 eV, the mean ε₂ of the transitions between bands has a local peak of 18 at 2.0 eV. For light polarised along a, the ε₂ of the transitions between bands is already over 1 at 0.3 eV, the lowest energy that is looked at, so no onset is given. A clear window, in which it stays under 1 just above the plasmon, is looked for only where the plasmon lies under 5 eV.", "At 633 nm, depending on the polarisation, it reflects 46% along a, 46% along b and 49% along c, a contrast of 3 points.", "The absorption of a small sphere of it in water has no strong, clear peak between 0.5 and 5 eV, but rises to 71 μm² per μm³ by 5 eV. The sphere's plasmon needs ε₁ near −3.5 and a small ε₂.", "From 0.3 eV, the lowest energy that is looked at, to 1.10 eV, ε₁ is negative for one polarisation and positive for another, and that is the widest of several such stretches. But to count as hyperbolic it has to be larger in size than ε₂ in both, and no such range is 0.05 eV wide. Within that stretch it comes nearest at 0.90 eV, where ε is −9.1 + 14i along a, 1.9 + 16i along b and 12 + 18i along c."]}, "run_times": {"this_property": ["r²SCAN single point with independent-particle optics (11 atoms, 288 k-points, 144-point k-mesh for the optics, 151 bands, k·p interpolation between the k-points): 2.2 min on 4 vCPUs (AMD EPYC)."]}}